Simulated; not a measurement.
{"formula": "Y2Ru3Al", "space_group": "P6_3/mmc", "property": "magnetocrystalline anisotropy and orbital moments", "method": {"name": "r²SCAN with spin–orbit coupling, in the projected form, by second variation, summed by tetrahedra, without the spins' canting", "program": "dft", "known_error": "On 20 ferromagnetic metals in our tests, given their measured structures and orders, it had the measured easy direction for 16 and the anisotropy constant within a factor of two for 10, but another order can reverse its sign. r²SCAN has no unique form for spins that can tilt. On 60 random magnets with small cells, in the DFT code but with smearing, older PAW data and coarser k-meshes, the spin–orbit part in its multicollinear form, which we trust less, differed from the projected form's by a median of 21%, and had the other sign for 6."}, "notes": ["The anisotropy field is 2K/M, the magnetic hardness is √(K/μ₀M²), and the bound on the energy product is for a coercivity as large as that field.", "The anisotropy is for 0 K, and includes the dipolar energy. We haven't tested the orbital moments against measurements.", "The remaining notes are on the crystal's structure and ground state.", "r²SCAN can give a metal moments that are too large, or that the real one lacks, and can choose the wrong order."], "caution": "The crystal's structure or ground state is in some doubt; see the notes after the results.", "values": {"anisotropy_constant_MJ_per_m3": 1.25, "anisotropy_energy_meV_per_magnetic_atom": 0.28, "easy_axis": "c", "direction_is_clear_of_the_k_point_error": true, "anisotropy_field_T": 14, "magnetic_hardness_parameter": 5.47, "bound_on_the_energy_product_kJ_per_m3": 10, "spin_magnetisation_T": 0.23, "orbital_moments_μB": {"spins along c": {"Y": -0.001, "Ru": 0.054, "Al": -0.001}, "spins along a": {"Y": -0.011, "Ru": 0.052, "Al": -0.004}}}, "structure": {"cell": {"a": 5.427, "c": 8.484}, "sites": [["Y", "4f", "1/3", "2/3", 0.0663], ["Ru", "6h", 0.8294, 0.6588, 0.25], ["Al", "2a", 0, 0, 0]], "relaxed_in": "r²SCAN", "starting_structure": "a calculated one from the Open Quantum Materials Database"}, "ground_state": {"method": "r²SCAN", "program": "dft", "energy_above_hull_meV_per_atom": 0, "magnetic_order": "ferromagnetic"}, "notes_on_the_results": {"notes": ["Spin–orbit coupling is added to the collinear state by second variation. In r²SCAN the spin moments within atomic spheres are Y −0.11, Ru 0.86, Al −0.03 μB.", "The easy axis is c. Spins at right angles to it, along a, cost 0.282 meV per magnetic atom more, so K = 1.25 MJ/m³, to within about 0.05 from the k-points and how they are summed.", "In meV per magnetic atom, the energy along a less that along c is made of +0.280 from spin–orbit coupling in second variation with smearing, +0.006 from removing the smearing and −0.005 from the dipolar fields between the atoms (without a sample's shape). Half the change in each element's spin–orbit energy is Y +0.009, Ru +0.248, Al −0.001. That splits what two elements cause together equally between them, and would add up to the first part if second order were exact.", "Orbital moments are means over a site's atoms, projected on orthogonalised (Löwdin) atomic orbitals, in second variation, and positive where parallel to the atom's spin.", "The dipolar part is summed over the spin density of the run without spin–orbit coupling. It leaves out each atom's field on itself, taking an atom to be all the points that lie nearest to it. With touching spheres as the atoms, it would be −0.004 meV per magnetic atom, in place of −0.005.", "In its projected form, r²SCAN sees the spin density only along the direction that is being tested, so a tilt of the spins away from that direction has no exchange field. Symmetry lets the spins cant when they lie along some of these directions. The projected form leaves out the energy of that canting, which can exceed the whole anisotropy, and reverse its sign.", "The finest k-mesh has 1,960 points. The directions' energies are summed on it by tetrahedra, which have no smearing but converge more slowly with the k-mesh. The density, the spin and orbital moments and the elements' shares have a Gaussian smearing of 0.1 eV. The PAW data and the cutoff, of 495 eV, are the defaults of the DFT code.", "The remaining notes are on the crystal's structure and ground state.", "The ground state leaves out spin–orbit coupling, which is strong on Ru, and can change or remove the moments, and with them the order and any gap."]}, "run_times": {"this_property": ["r²SCAN single point (12 atoms, 245 k-points, spin-polarised): 20 s on 4 vCPUs (Intel Xeon).", "NumPy and SciPy, dipolar sum over the spin density: 8 s on 4 vCPUs (Intel Xeon).", "r²SCAN single point with force-theorem magnetic anisotropy, continued from the converged state (12 atoms, 245 k-points, 1,960-point k-mesh for the non-self-consistent bands, spin-polarised): 2.9 min on 4 vCPUs (Intel Xeon).", "Together these used 13 vCPU-minutes."]}}